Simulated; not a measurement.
{"property": "adsorption energy", "adsorbate": "SiCl4", "adsorbate_name": "silicon tetrachloride", "adsorbate_formula": "Cl4Si", "surface": "a free monolayer of WSe₂", "series": ["Adsorption of the chlorosilanes on a free monolayer of WSe₂, changing the number of Cl", "Adsorption of the methylchlorosilanes on a free monolayer of WSe₂, changing the number of Cl", "Adsorption of the compounds SiX4 on a free monolayer of WSe₂, changing the ligands", "Adsorption of the compounds MCl4 on a free monolayer of WSe₂, changing the central atom M", "Adsorption of SiCl4 on layered materials, changing the material"], "definition": "The energy of the slab with one adsorbate, less those of the relaxed clean slab and the free adsorbate, so that a negative one means binding. It has no zero-point, thermal or spin–orbit term.", "method": "Plane-wave PAW DFT, with a dipole correction and Gaussian smearing of 0.01 eV, extrapolated to none. r²SCAN+rVV10 relaxed the slabs at a cutoff of 570 eV with a shifted 2×2 mesh. rev-vdW-DF2, RPBE-D3, HSE06-D3 and ωB97M-V are self-consistent single points on those structures, at 510 eV (570 for ωB97M-V). D3 is the dftd3 library's, with zero damping for RPBE and Becke–Johnson damping for HSE06. The free adsorbate is in a box, at Γ. The DFT code's cutoffs are the middle of a smooth edge, and its single points have its search for lower electronic states. The slab's runs have no spin, and that with the adsorbate was tested for a magnetic state.", "slab": "The sheet has the bulk crystal's lattice, and one atom is held so that it can't drift. Its cell has 32 Se and 16 W, and one adsorbate on one side, which is 0.66 per nm².", "search": "The learned potential PET-MAD with D3 and another learned potential proposed poses from 208 starts and 48 further moves. DFT took a few steps in 10 trials, and went on to relax 4. The search was for the whole molecule, and didn't look for its reactions, whose products may lie much lower. Starts were put in contact, so a barrier may lie between the gas and a structure here.", "known_errors": "Against 9 measured energies of hydrocarbons, N₂ and CO on graphite or graphene, r²SCAN+rVV10 passed our check. It missed them by 0.01 eV on average (3% of their mean), and changes between like cases by 0.02 eV (7%). The other methods' errors in the energies were 6% in rev-vdW-DF2 and 6% in RPBE-D3. None of those adsorbates had Cl or Si, so this case counts as unchecked. In 76 adsorptions of molecules on silicon and, less often, its oxide and nitride, mostly weak ones, the mean differences from our values corrected to CCSD(T) were 8% (0.05 eV) for r²SCAN+rVV10, 10% for rev-vdW-DF2, 12% for ωB97M-V, 15% for RPBE-D3 and 17% for HSE06-D3. In 70 random cases, two searches that were at least as thorough as this one differed by over 0.05 eV in five (by up to 1.2 eV, or about 50%), and in a sixth only one of them found a minimum with the molecule whole. So a lower structure is missed in a few per cent or more. In 25 cases, 1.3 to 2 times the area moved the energy by 0.02 eV on average (1%), and 0.19 at most. In 27 cases on nine crystalline faces, a slab half as thick again moved it by 0.01 eV on average (1%) and 0.08 at most, but on rutile TiO₂(110) the thickness moved it by up to 0.3 eV (12%).", "adsorption_energy_eV": {"r²SCAN+rVV10": -0.38, "rev-vdW-DF2": -0.35, "RPBE-D3": -0.46, "HSE06-D3": -0.67, "ωB97M-V": -0.48}, "agreement": "The 5 functionals agree on the sign. They span 0.32 eV, or 84% of r²SCAN+rVV10's value.", "in_r²SCAN+rVV10": {"geometry": {"about": "A bond here is a distance within 0.4 Å of the sum of two covalent radii, or 0.3 Å with H.", "binding": "No atom of it is within bonding distance of the surface, and it has no ordinary hydrogen bond.", "pair_that_comes_nearest_to_a_bond_ang": {"adsorbate Cl to surface Se": 3.82}, "height_of_its_lowest_Cl_over_the_outermost_Se_ang": 3.33, "its_most_changed_bonds_free_and_adsorbed_ang": {"Si–Cl": [[2.022, 2.024], [2.022, 2.024], [2.022, 2.024], [2.022, 2.021]]}, "largest_move_in_the_slab_but_for_H_ang": {"Se": 0.0}, "shortest_distance_to_its_periodic_images_ang": 9.89}, "parts_of_the_energy_eV": {"straining_the_slab": 0.0, "straining_the_adsorbate": 0.0, "joining_the_two_in_those_shapes": -0.38}, "rVV10's_term_within_the_whole_eV": -0.3, "bader_charges_e": {"net_on_the_adsorbate's_atoms": -0.01}, "dipole_of_the_free_adsorbate_debye": 0.0, "shift_of_the_vacuum_level_on_adsorption_eV": -0.05, "vibrations": {"about": "Harmonic and unscaled. The slab is fixed. Modes against the surface are rough, and those under 100 cm⁻¹ aren't listed.", "free_per_cm": [614, 611, 611, 416, 218, 218, 218, 145, 145], "adsorbed_per_cm": [614, 604, 603, 414, 218, 218, 217, 147, 147], "change_of_zero_point_energy_on_adsorption_eV": 0.01}, "structure": {"about": "In Å, from the slab's nearest atom, with z along the outward normal.", "cell_ang": [[13.2, 0.0, 0.0], [-6.6, 11.431, 0.0], [0.0, 0.0, 24.0]], "adsorbate": ["Si 3.29 1.87 4.01", "Cl 4.95 0.92 3.34", "Cl 1.64 0.92 3.33", "Cl 3.29 1.85 6.03", "Cl 3.30 3.78 3.35"], "nearest_atoms_of_the_slab": ["Se 0.00 0.00 0.00", "Se 3.30 0.00 0.00", "Se 6.60 0.00 0.00", "Se 1.65 2.86 0.00", "Se 4.95 2.86 0.00", "Se 3.30 5.72 0.00", "W 1.65 0.95 -1.66", "W 4.95 0.95 -1.66", "W 3.30 3.81 -1.66", "Se 1.65 -2.86 0.00"]}}, "orbital_levels_from_the_vacuum_eV": {"about": "A thin slab's edges differ from a thick crystal's, and may be those of either face. An empty level within 1.2 eV of the vacuum is left out.", "r²SCAN+rVV10": {"clean_slab_over_the_whole_zone": {"highest_filled": -5.35, "lowest_empty": -3.65}, "free_adsorbate": {"highest_filled": -8.47, "lowest_empty": -1.39}, "clean_slab_on_the_mesh": {"highest_filled": -5.4, "lowest_empty": -3.58}, "with_the_adsorbate_on_the_mesh": {"highest_filled": -5.36, "lowest_empty": -3.53, "shares_of_those_on_the_adsorbate": [0.0, 0.0]}}, "HSE06": {"clean_slab_over_the_whole_zone": {"highest_filled": -5.48, "lowest_empty": -3.44}, "free_adsorbate": {"highest_filled": -9.15, "lowest_empty": -1.26}, "clean_slab_on_the_mesh": {"highest_filled": -5.54, "lowest_empty": -3.36}, "with_the_adsorbate_on_the_mesh": {"highest_filled": -5.5, "lowest_empty": -3.33, "shares_of_those_on_the_adsorbate": [0.0, 0.0]}}}, "runs_below": "They are those on the slab with its adsorbate, and any that ran out of memory. The references' had like inputs, and are left out with their warnings. The first steps were stopped after six on purpose, which the DFT code can call a failure.", "run_times": ["relaxations with a learned potential, and not DFT (53 atoms): 17 s on one shared H100.", "search for poses with the learned potential PET-MAD-S 1.6.0 and D3 (53 atoms): 227 s on 16 vCPUs (Intel Xeon).", "r²SCAN+rVV10 first steps from several poses in the DFT code, 3 runs (53 atoms): 549 to 906 s each on 8 vCPUs (AMD EPYC).", "r²SCAN+rVV10 relaxation, 3 runs (53 atoms): 86 to 113 s each on 8 vCPUs (AMD EPYC).", "r²SCAN+rVV10 forces at displaced structures, for vibrations, in the DFT code (53 atoms): 1,954 s on 8 vCPUs (AMD EPYC).", "r²SCAN+rVV10 single point, 2 runs (53 atoms): 491 to 539 s each on 16 vCPUs (AMD EPYC).", "rev-vdW-DF2 and RPBE single points (53 atoms): 103 s on 8 vCPUs (AMD EPYC).", "HSE06 single point (53 atoms): 28 s on one H200.", "ωB97M-V single point (53 atoms): 64 s on one H200."]}